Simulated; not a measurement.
{"formula": "Pt3AuZn8", "space_group": "I4/mmm", "property": "optical response and colour of a metal", "method": {"name": "r²SCAN", "program": "dft", "known_error": "In our tests on 21 metals, its reflectance near 633 nm missed the measured one by 4 percentage points in the median, but by 19 to 28 in copper, TiN and AuAl₂, and in an earlier test by 38 in VN."}, "notes": ["The spectrum is that of independent particles, without local fields or spin–orbit coupling. The free electrons' damping isn't calculated, but taken as 0.1 eV. The transitions between bands are smeared by 0.1 eV, and their lifetimes, which would smooth peaks and dips, are left out.", "A reflectance is a flat surface's at normal incidence, and the colour is that of its mirror reflection in daylight. They and ε are means over polarisations. The film is free-standing and has that mean ε, and the sunlight is AM1.5G. The sphere is far smaller than the wavelength, and a value for a range is a mean over photon energy.", "The lowest plasmon is taken as the first energy at which ε₁ rises through zero with an ε₂ under 2, or under 5 if that zero is sharp. The strongest peak of energy loss can lie far higher."], "structure": {"cell": {"a": 5.915, "c": 11.944}, "sites": [["Pt", "2a", 0, 0, 0], ["Pt", "4d", 0, 0.5, 0.25], ["Au", "2b", 0, 0, 0.5], ["Zn", "16m", 0.244, 0.244, 0.1279]], "relaxed_in": "r²SCAN", "starting_structure": "a calculated one from the Alexandria database"}, "values": {"unscreened_plasma_energy_of_free_electrons_eV": 7.02, "polarisation_of_plasmon_and_onset": "none, as they are those of the mean ε", "lowest_plasmon_eV": 7.35, "interband_onset_eV": null, "reflectance_percent": {"450 nm": 68, "550 nm": 75, "633 nm": 80, "650 nm": 81}, "permittivity_at_633_nm": {"ε1": -21, "ε2": 14}, "interband_ε2": {"0.5 eV": 26, "0.75 eV": 29, "1 eV": 35, "1.25 eV": 33, "1.5 eV": 34, "2 eV": 12, "3 eV": 7.2, "5 eV": 4.1}, "plasmonic_quality_−ε1/ε2_at_633_nm": 1.5, "colour_CIELAB": {"L*": 90, "a*": 1, "b*": 6, "C*": 6}, "sunlight_absorbed_by_an_opaque_piece_percent": 23, "daylight_through_a_10_nm_film_percent": 28, "width_of_hyperbolic_range_eV": 0.0, "absorption_of_a_small_sphere_in_water_um2_per_um3": {"400 to 700 nm": 18, "700 to 1350 nm": 2.8}, "mean_interband_ε2_from_800_to_2500_nm": 32}, "ground_state": {"method": "r²SCAN", "program": "dft", "energy_above_hull_meV_per_atom": 93, "magnetic_order": "none"}, "notes_on_the_results": {"notes": ["With the transitions between bands, the lowest plasmon lies at 7.35 eV, where the mean ε₁ rises through zero and ε₂, with the free electrons' part, is 1.9. By axis, the lowest plasmons are: 7.36 eV across c and 7.33 eV along c.", "Up to 8 eV, the mean ε₂ of the transitions between bands has a local peak of 36 at 1.0 eV. It is already over 1 at 0.3 eV, the lowest energy that is looked at, so no onset is given. A clear window, in which it stays under 1 just above the plasmon, is looked for only where the plasmon lies under 5 eV.", "The absorption of a small sphere of it in water has no strong, clear peak between 0.5 and 5 eV, but rises to 129 μm² per μm³ by 5 eV. The sphere's plasmon needs ε₁ near −3.5 and a small ε₂.", "The remaining notes are on the crystal's structure and ground state.", "The crystal's relaxation began in space group Fmmm with 12 atoms in the primitive cell, and ended within 0.03 Å of the higher symmetry of space group I4/mmm."]}, "run_times": {"this_property": ["r²SCAN single point with independent-particle optics (12 atoms, 288 k-points, 144-point k-mesh for the optics, 164 bands, k·p interpolation between the k-points): 1.8 min on 4 vCPUs (AMD EPYC)."]}}